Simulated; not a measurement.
{"formula": "GeSiO4", "space_group": "P3_121", "property": "Seebeck coefficient against doping and temperature", "of": {"carriers": "electrons"}, "method": {"name": "Boltzmann equation at a constant relaxation time, on r²SCAN's bands with spin–orbit coupling", "program": "The DFT code and BoltzTraP2 26.3.1", "known_error": "In our only tests with gaps over 1 eV in r²SCAN, on three oxides and TiCoSb, whose gaps reach 2.2 eV, it fell short of all 14 measured coefficients, typically by a third. Our checks add no k-points between the lines that a note describes, so a value can occasionally be off by several times what they show, above all where many bands cross near an edge, as in a supercell."}, "notes": ["Each mass is that of one parabolic band with as many electrons and the same conductivity or Seebeck coefficient.", "The values without an axis are for grains of all orientations side by side.", "While one sign of carrier conducts, the coefficient depends on how the relaxation time changes with energy, and not on its length. The second set of values has scattering in proportion to the density of states, which in doped crystals missed measurements by more, nearly always falling short, and sometimes had the wrong sign.", "The highest power factor is sought among the dopings of 10¹⁷ to 10²¹ per cm³ that give the coefficient the carriers' own sign, and leave the Fermi level within 0.5 eV of the gap.", "Doping only moves the Fermi level in the static crystal's bands, which is crude at 10²¹ per cm³. Phonon drag and polarons are left out, and whether the crystal can be so doped or so heated isn't calculated.", "The remaining notes are on the crystal's structure and ground state.", "The gap in r²SCAN is typically 20 to 30% too narrow, by our tests."], "structure": {"cell": {"a": 4.95, "c": 11.063}, "sites": [["Ge", "3a", 0.4577, 0, "1/3"], ["Si", "3b", 0.4588, 0, "5/6"], ["O", "6c", 0.1063, 0.7015, 0.2791], ["O", "6c", 0.1254, 0.7195, 0.7867]], "relaxed_in": "r²SCAN", "starting_structure": "an ordered model of a disordered alloy, made by putting other elements into a structure from the Materials Project or the Crystallography Open Database and relaxing it with the learned potential PET-OMat"}, "values": {"net_doping_per_cm3": [1e+18, 1e+19, 1e+20, 1e+21], "seebeck_coefficient_microvolt_per_K": {"300 K": [-401, -210, -67, null], "600 K": [-491, -296, -122, null], "900 K": [-544, -348, -164, null]}, "seebeck_coefficient_with_scattering_by_density_of_states_microvolt_per_K": {"300 K": [-356, -170, -43, null], "600 K": [-444, -250, -86, null], "900 K": [-495, -299, -121, null]}, "seebeck_coefficient_by_axis_microvolt_per_K": {"a": {"300 K": [-401, -210, -67, null], "600 K": [-491, -296, -122, null], "900 K": [-544, -348, -164, null]}, "c": {"300 K": [null, null, -67, null], "600 K": [-491, -296, -122, null], "900 K": [-544, -348, -164, null]}}, "conductivity_over_relaxation_time_1e18_per_ohm_m_s": {"300 K": [0.057, 0.57, 5.4, null], "600 K": [0.055, 0.55, 5.3, null], "900 K": [0.054, 0.54, 5.2, null]}, "conductivity_over_relaxation_time_by_axis_1e18_per_ohm_m_s": {"a": {"300 K": [0.056, 0.56, 5.3, null], "600 K": [0.054, 0.54, 5.2, null], "900 K": [0.053, 0.53, 5.1, null]}, "c": {"300 K": [null, null, 5.6, null], "600 K": [0.057, 0.57, 5.5, null], "900 K": [0.056, 0.56, 5.4, null]}}, "fermi_level_above_the_conduction_band_bottom_eV": {"300 K": [-0.05, 0.01, 0.15, null], "600 K": [-0.17, -0.04, 0.14, null], "900 K": [-0.3, -0.11, 0.11, null]}, "conductivity_mass_in_electron_masses": {"300 K": [0.5, 0.5, 0.52, null], "600 K": [0.51, 0.51, 0.53, null], "900 K": [0.52, 0.53, 0.54, null]}, "seebeck_mass_in_electron_masses": {"300 K": [0.49, 0.49, 0.49, null], "600 K": [0.49, 0.49, 0.5, null], "900 K": [0.5, 0.5, 0.5, null]}, "highest_power_factor_over_relaxation_time_1e10_W_per_m_K2_s": {"300 K": 2.9, "600 K": 8.0, "900 K": 14}, "doping_at_that_power_factor_per_cm3": {"300 K": 3e+19, "600 K": 8e+19, "900 K": 1e+20}, "seebeck_coefficient_at_that_power_factor_microvolt_per_K": {"300 K": -130, "600 K": -134, "900 K": -138}, "gap_of_these_bands_eV": 5.27}, "ground_state": {"method": "r²SCAN", "program": "dft", "energy_above_hull_meV_per_atom": 41, "magnetic_order": "none"}, "notes_on_the_results": {"notes": ["The bands have a gap of 5.27 eV, against a gap of 5.27 eV without spin–orbit coupling.", "Within 0.3 eV of their bottom, the conduction bands have minima at Γ (one valley).", "The sums count the calculated bands' states within 1.2 eV of the band edges, with BoltzTraP2's limit on the Fermi function's argument (fd._FD_XMAX) set to 60. For the second set, our script finds the mean squared velocity at each energy in bins of 0.005 meV, on up to eight randomly shifted k-meshes.", "BoltzTraP2 interpolated the bands from 217 k-points that symmetry leaves distinct, and misses further points near the edges by about 1 meV. The crystal's lattice planes lie up to 11.1 Å apart, so each k-point near a band edge was put on a line of 12 across the zone, at right angles to those planes. As a check, the sums were repeated with lines of half as many, and with a Fourier series that is smoother from one line to the next, each time with other random shifts. That changes the given tables of Seebeck coefficients and conductivities by 4% or less, with a coefficient's size taken as at least 86 μV/K and at most 500. Any that it changes by over 5%, or doesn't give, is null, as is an axis's coefficient wherever its conductivity is. So is any mass or power factor that rests on one, or itself changes by over 10%, or whose best doping isn't settled.", "A Seebeck coefficient is also null where the Fermi level would lie over 0.5 eV beyond the gap, which wasn't calculated."]}, "run_times": {"this_property": ["r²SCAN+SOC single point with band energies, 4 runs (18 atoms, 50 k-points): from 9 s (bands at 12 k-points) to 2.4 min (bands at 155 k-points) on 16 vCPUs, summing to 3.4 min.", "BoltzTraP2, band interpolation and Boltzmann transport, 3 runs (18 atoms, 30 bands): from 42 s to 62 s (both of those: 217 irreducible k-points) on 4 vCPUs (AMD EPYC), summing to 2.6 min.", "BoltzTraP2, band interpolation and search for valleys (18 atoms, 30 bands, 68 irreducible k-points): 4 s on 4 vCPUs (AMD EPYC).", "Together these used 65 vCPU-minutes."]}}